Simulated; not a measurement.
{"formula": "Ca3Sc2ZrAs6", "space_group": "C2/m", "property": "relaxed structure and formation energy", "method": {"name": "r²SCAN", "program": "dft", "known_error": "On compounds other than oxides and halides in our tests, it missed measured formation enthalpies by 0.06 eV per atom and volumes by 1.6% on average. Its competing phases and elements may have used any of our builds. Put on one zero, their energies agreed within 0.13 meV per atom in nine of ten, but about one magnetic run in fifty ended in another state."}, "notes": ["A learned potential took the relaxation's first steps, and DFT finished it. No distortion of lower symmetry was looked for, except any that an order of spins or orbitals brings, so the crystal may be unstable against one.", "The hull is built from a list of measured and predicted phases of these elements, in the same method. Most of those were relaxed by a learned potential and then loosely by DFT, which in a few left the potential's cell as it was.", "In our tests the cohesive energies of 22 transition metals missed by 0.4 eV per atom on average, and a compound carries its elements' errors in proportion.", "The states at the Fermi level are averaged over about 0.1 eV.", "A label such as Ca1 counts that element's sites, in the structure's order.", "Our list of phases has no other structure of this formula, so none was compared."], "values": {"formation_energy_eV_per_atom": -1.361, "energy_above_hull_meV_per_atom": 69, "cohesive_energy_eV_per_atom": 4.46, "band_gap_eV": 0.0, "states_at_fermi_level_per_eV_per_atom": 0.36, "unenhanced_sommerfeld_coefficient_mJ_per_K2_per_mol_of_atoms": 0.85, "density_g_per_cm3": 4.46, "volume_Å3_per_atom": 23.28, "magnetic_order": "none", "dimensions_of_bonding": 3, "is_polar": false, "nearest_neighbours_Å": {"Zr–As": 2.74, "Sc–As": 2.76, "Ca–As": 2.96}, "neighbours": {"Ca1": "6 As (4 at 2.96 and 2 at 2.98 Å) [CaAs₆ octahedron, angles 84 to 96°]", "Ca2": "6 As (4 at 2.96 and 2 at 2.97 Å) [CaAs₆ octahedron, angles 84 to 96°]", "Sc": "6 As at 2.76 Å [ScAs₆ octahedron]", "Zr": "6 As at 2.74 Å [ZrAs₆ octahedron]", "As1": "1 Zr at 2.74 Å, 2 Sc at 2.76 Å and 3 Ca (2 at 2.96 and 1 at 2.98 Å)", "As2": "1 Zr at 2.74 Å, 2 Sc at 2.76 Å and 3 Ca (2 at 2.96 and 1 at 2.97 Å)"}, "shortest_distances_of_other_pairs_Å": {"Ca–Ca": 3.98, "Sc–Sc": 3.98, "Sc–Zr": 3.98}, "lowest_mixture_of_other_formulas": [{"formula": "CaAs", "space_group": "P-62m", "share_of_atoms": 0.333, "formation_energy_eV_per_atom": -1.288, "structure_is_from": "the Materials Project"}, {"formula": "ScAs", "space_group": "Fm-3m", "share_of_atoms": 0.333, "formation_energy_eV_per_atom": -1.593, "structure_is_from": "the Materials Project"}, {"formula": "CaZrAs2", "space_group": "R-3m", "share_of_atoms": 0.333, "formation_energy_eV_per_atom": -1.407, "structure_is_from": "Alexandria"}], "energy_above_that_mixture_meV_per_atom": 69}, "structure": {"cell": {"a": 6.903, "b": 11.943, "c": 7.156, "beta": 108.73}, "sites": [["Ca", "2a", 0, 0, 0], ["Ca", "4g", 0, 0.333, 0], ["Sc", "4h", 0, 0.1666, 0.5], ["Zr", "2d", 0, 0.5, 0.5], ["As", "4i", 0.243, 0, 0.7234], ["As", "8j", 0.2403, 0.3342, 0.7237]], "relaxed_in": "r²SCAN", "before_relaxation": {"source": "a calculated one from the Alexandria database", "space_group": "C2/m", "cell": {"a": 6.914, "b": 11.965, "c": 7.192, "beta": 108.62}, "sites": [["Ca", "2a", 0, 0, 0], ["Ca", "4g", 0, 0.3332, 0], ["Sc", "4h", 0, 0.1666, 0.5], ["Zr", "2d", 0, 0.5, 0.5], ["As", "4i", 0.2423, 0, 0.7233], ["As", "8j", 0.2405, 0.3339, 0.7235]]}}, "notes_on_the_results": {"notes": ["Through its 6 As, each Ca shares edges with 6 Ca, 4 Sc and 2 Zr, and corners with 4 Sc and 2 Zr. Through its 6 As, Sc shares edges with 6 Ca, 3 Sc and 3 Zr, and corners with 6 Ca. Through its 6 As, Zr shares edges with 6 Ca and 6 Sc, and corners with 6 Ca.", "The formation energy is relative to fcc Ca, hcp Sc (ferromagnetic in r²SCAN, unlike the real metal; the moments lower that metal by about 40 meV per Sc atom), ω-Zr (lower in r²SCAN than its usual form) and black As (not its usual form).", "No moments survive from a start with parallel spins."]}, "run_times": {"relaxation_and_ground_state": ["The learned potential PET-MAD, first guess at the structure, which DFT may not use (12 atoms): 10 s on 4 vCPUs (AMD EPYC).", "r²SCAN single point, 2 runs (12 atoms): 13 s (32 k-points, spin-polarised) and 18 s (5×5×5 k-mesh, light settings) on 4 vCPUs (AMD EPYC).", "r²SCAN single point, 2 runs (12 atoms): 8 s (5×5×5 k-mesh, spin-polarised, light settings) and 16 s (7×7×7 k-mesh) on 16 vCPUs (AMD EPYC).", "r²SCAN relaxation (12 atoms, 160 k-points, 4 steps): 18 s on 16 vCPUs (AMD EPYC).", "r²SCAN single point with band energies (12 atoms, 180 k-points, bands at 222 k-points): 28 s on 16 vCPUs (AMD EPYC).", "Together these used 21 vCPU-minutes."]}}